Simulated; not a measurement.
{"formula": "Cu3NiO(PO4)2", "space_group": "P2_1/c", "property": "band gap", "method": {"name": "HSE06, without phonons or spin–orbit coupling", "program": "dft", "known_error": "In our tests on 44 magnetic insulators of 3d metals, HSE06 missed the measured gap, mostly an edge of absorption, by 0.7 eV on average, and was usually too wide."}, "notes": ["Excitations within a partly filled d shell can absorb light far below this gap.", "Coordinates of k are in the reciprocal axes of the conventional cell.", "The remaining notes are on the crystal's structure and ground state.", "r²SCAN binds monovalent Cu in oxides too weakly against divalent Cu and the metal, by about 0.1 eV for each Cu atom in our test against measurement. So it makes Cu₂O unstable against CuO and Cu, though the real one is stable.", "r²SCAN+U can choose the wrong magnetic order, or give one to a crystal that really has none."], "structure": {"cell": {"a": 8.204, "b": 9.85, "c": 9.764, "beta": 126.4}, "sites": [["Cu", "4e", 0.0761, 0.0495, 0.4006], ["Cu", "4e", 0.2592, 0.1883, 0.2515], ["Cu", "4e", 0.4211, 0.6077, 0.876], ["Ni", "4e", 0.2684, 0.6456, 0.5018], ["P", "4e", 0.0323, 0.1573, 0.8638], ["P", "4e", 0.389, 0.5981, 0.2474], ["O", "4e", 0.0033, 0.7527, 0.2841], ["O", "4e", 0.1076, 0.0181, 0.8519], ["O", "4e", 0.1642, 0.5617, 0.1089], ["O", "4e", 0.1664, 0.636, 0.6548], ["O", "4e", 0.1792, 0.2354, 0.0291], ["O", "4e", 0.3201, 0.0618, 0.4212], ["O", "4e", 0.4146, 0.6784, 0.3943], ["O", "4e", 0.4499, 0.6911, 0.1551], ["O", "4e", 0.486, 0.5307, 0.6958]], "relaxed_in": "r²SCAN+U (U = 2.4 eV on Ni)", "starting_structure": "a calculated one from the Materials Project"}, "values": {"band_gap_eV": 3.58, "gap_type": "indirect", "valence_top_at": "zone-boundary point k = (0, 0.5, 0)", "conduction_bottom_at": "zone-boundary point k = (0, 0.5, 0.5)", "least_direct_gap_eV": 3.62, "least_direct_gap_at": "zone-boundary point k = (0, 0.5, 0)", "sizes_of_the_largest_moments_within_atomic_spheres_μB": {"Ni": 1.74, "Cu": 0.76, "O": 0.14}}, "ground_state": {"method": "r²SCAN+U", "program": "dft", "energy_above_hull_meV_per_atom": 5, "band_gap_eV": 1.16, "magnetic_order": "antiferromagnetic"}, "run_times": {"this_property": ["HSE06 single point with band energies (60 atoms, 8 k-points, bands at 6 k-points, spin-polarised): 2.8 min on 32 vCPUs (AMD EPYC)."]}}